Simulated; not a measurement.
{"property": "capture of carriers at a defect's level", "host": "cubic BN", "formula": "BN", "space_group": "F-43m", "defect": "Ni on a site of B", "symbol": "Ni_B", "level": "(-1/-2)", "series": ["Capture at the levels of Ni_B in cubic BN", "Capture at the (-1/-2) level of Ni_B in cubic BN, alone and with a neighbouring defect", "Capture at the (-1/-2) level of defects on a site of B in cubic BN", "Capture at the (-1/-2) level of Ni on a cation's site, in several hosts"], "method": "Every value is calculated by DFT, and not measured, in our plane-wave PAW DFT code. Each is under its method's name: the screened hybrid HSE06; DD-r²SCAN, which is r²SCAN with a share of 1/ε∞ = 0.224 of unscreened exact exchange; the middle-range hybrid HISS; or plain r²SCAN, whose gap is too narrow. The cell has 216 sites, on r²SCAN's lattice, with one mean-value k-point and smooth cutoffs centred on 480 eV (HSE06 and HISS) and 510 eV (DD-r²SCAN and r²SCAN). Each charge's start came from a search of many sites, shapes and spins in r²SCAN and HSE06. HSE06 relaxed those starts. To find two states that a downhill path joins, one charge's structure is then given the other charge and relaxed. Each method relaxed both states at those spins, and followed each along the line through the minima, with closed shells kept unpolarised. Lower electronic states were searched for at both minima's structures, and not at the other points. The points take a looser SCF tolerance than the default, which moved a test's energy by under 0.2 meV. Where the carrier leaves its orbital on the defect, the difference of the two curves is extended as a straight line. Levels have Kumagai and Oba's correction (Phys. Rev. B 89, 195205), and count from that method's own band edges. The ions beyond the cell are added, as a second vibration that a point charge displaces, to the relaxation energies, Huang–Rhys factors, light, barriers and cross-sections. Cross-sections follow Alkauskas, Yan and Van de Walle (Phys. Rev. B 90, 075202), on each method's anharmonic curves. All take HSE06's electron–phonon coupling with the bands within 26 meV of the edge, uncorrected for the cell's charge, and a point charge's Sommerfeld factor at HSE06's harmonic mean mass. That analysis is by our own code. There is no spin–orbit coupling, dispersion term, vibrational entropy or narrowing of the gap by vibrations.", "lab_check": {"result": "This kind missed most of the marks that were set before it was compared with measurements. Only its levels passed. The figures are HSE06's, mostly for Si, Ge and GaN, and no gate oxide or silicon nitride was checked.", "levels": "Passed in HSE06 and DD-r²SCAN, and missed in the other two. 55 of 57 were found, and missed by 0.13 eV on average (10% of the gap), and by up to 0.67. DD-r²SCAN's missed by 0.13, HISS's by 0.18 and r²SCAN's by 0.28. Differences within a host missed by 0.14 eV, which is 90% of their mean size, though those over 0.2 eV had the right sign in 93% of pairs. The only three in oxides (Ga₂O₃ and ZnO) were all about 0.4 eV too shallow (34 to 71% of their depth). HSE06's gaps of GaN and AlN are 8% too narrow, and the other hybrids' 5 to 16% too wide. Oxides' gaps may be further off.", "relaxation_energies": "Missed. 20 were too large by 0.17 eV on average (53% of the measured mean), as an offset and not a factor, and the other hybrids' were larger still. In GaN about 0.07 eV of that comes from how the measured ones are defined. Changes within a host were good to 28%, and those over 0.1 eV had the right sign in 96% of pairs. Ten phonon energies were 37% too low, largely as they leave out the ions beyond the cell.", "light": "Missed. All 16 energies were too low, by 0.45 eV on average (17%; DD-r²SCAN's missed by 12% and HISS's by 11%) and by up to 1.3 in ZnO, though changes over 0.2 eV within a host all had the right sign. Ten widths in GaN were within 11% on average, but their order was unreliable.", "cross_sections": "Missed badly. 30 of 44 got a value. The 16 that release under three times their relaxation energy were off by a median factor of 10, and by up to 10⁵. The other 14 were off by a median factor of about 6,000, and by up to 10¹⁰ or more, nearly all too low, as were all 7 at attractive centres.", "barriers": "Missed. The cross-sections' own had a value for only 11, which missed by 0.02 eV on average, or as much as their size. Of the 16 classical barriers on the curves, 8 were under 0.1 eV, and the rest were 0.12 to 2.3 eV. So a high barrier or a small cross-section here doesn't show that the real capture is slow."}, "known_error": "A random sample, of 69 levels of 25 defects, was repeated in HSE06 in a cell about twice as large, at one k-point. In gaps over 2 eV the levels moved by 0.3% of the gap on average, the relaxation energies by 1.5% of their mean and the barriers by 5% of theirs. In narrower gaps those were 1.3%, 7% and 27%, the last mostly in a few cases. Cross-sections typically moved under twofold, but at worst by over 10⁵ (in Ge). By the later, fuller set of those repeats, about one in nine distances between the minima, and one in seven Huang–Rhys factors, moved by 10% or more. Searching 26 crossings in all coordinates changed their barriers by about 20% of their mean, and lowered 5 by over 0.1 eV. In a small cell, VASP's HSE06 repeated 172 sums of the two relaxation energies to 0.3% of their mean in the wider gaps, and to 0.5% in the narrower. In one more it ended in another electronic state, and was 55% higher. A barrier that rests on an extended curve is rough. Searching 47 defects again, with three times the random moves, found a state that was over 0.1 eV lower at 5 of their 154 stable charges (3%), all in oxides.", "definitions": "Q is the mass-weighted distance along the straight line from the higher charge's minimum (x = 0) to the lower's (x = 1). A charge's relaxation energy is its energy at the other's structure above its own minimum. Its phonon energy is from the cell's curvature along Q about that minimum, and its Huang–Rhys factor counts the phonons in its relaxation. A barrier on the curves is the least classical energy at which the two states meet, with the carrier at its band's edge. Tunnelling or a crossing off the line can make a real activation energy far lower, and a repulsive centre's field adds to it. Marcus's is (released − λ)²/4λ, for the mean relaxation energy λ, where the two are within twofold. A capture is inverted if it releases more than the final charge's relaxation energy. Light's energies are vertical ones, between the level and that band's edge. They're given where they lie in the gap and both charges keep the carrier on the defect, and don't show that it glows. A width is at half height, for a Gaussian. It takes one vibration along the line for all those in the cell, and so is narrower than they would give wherever soft and stiff ones both take part. A cross-section is for direct capture by many phonons alone, into one final structure, and is the coefficient over √(3kT/m), with the density-of-states mass. It leaves out capture through excited or hydrogen-like states, other vibrations, Auger capture and light, so a real one can be far larger. The carrier is taken to be in its band, though many oxides trap holes by themselves. A host's atom between the sites, with an empty site beside it, has sometimes just swung aside by about 1 Å, with its bonds whole. A small v is a vacancy.", "band_gap_eV": {"HSE06": 5.79, "DD-r²SCAN": 6.68, "HISS": 6.65, "r²SCAN": 5.0}, "level_above_valence_band_eV": {"HSE06": 5.12, "DD-r²SCAN": 5.76, "HISS": 5.62, "r²SCAN": 4.44}, "distance_between_the_minima_u½Å": {"HSE06": 0.64, "DD-r²SCAN": 0.69, "HISS": 0.63, "r²SCAN": 0.71}, "longest_move_of_an_atom_Å": {"HSE06": 0.06, "DD-r²SCAN": 0.06, "HISS": 0.06, "r²SCAN": 0.07}, "part_of_each_relaxation_energy_from_ions_beyond_the_cell_eV": 0.15, "states": [{"charge": -1, "net_spin_μB": 2, "structure_in_HSE06": "One Ni lies on a 4-fold site of B, with 4 N at 1.81 to 1.82 Å.", "relaxation_energy_eV": {"HSE06": 0.45, "DD-r²SCAN": 0.48, "HISS": 0.48, "r²SCAN": 0.44}, "phonon_energy_meV": {"HSE06": 78, "DD-r²SCAN": 76, "HISS": 83, "r²SCAN": 70}, "Huang_Rhys_factor": {"HSE06": 4.8, "DD-r²SCAN": 5.3, "HISS": 4.9, "r²SCAN": 5.1}}, {"charge": -2, "net_spin_μB": 1, "structure_in_HSE06": "One Ni lies on a 4-fold site of B, with 4 N at 1.82 to 1.84 Å.", "relaxation_energy_eV": {"HSE06": 0.43, "DD-r²SCAN": 0.46, "HISS": 0.47, "r²SCAN": 0.42}, "phonon_energy_meV": {"HSE06": 76, "DD-r²SCAN": 74, "HISS": 81, "r²SCAN": 67}, "Huang_Rhys_factor": {"HSE06": 4.6, "DD-r²SCAN": 5.1, "HISS": 4.8, "r²SCAN": 4.9}}], "electron_capture": {"reaction": "Ni_B(-1) + e⁻ → Ni_B(-2)", "centre": "repulsive", "energy_released_eV": {"HSE06": 0.67, "DD-r²SCAN": 0.92, "HISS": 1.03, "r²SCAN": 0.56}, "barrier_on_the_curves_eV": {"HSE06": 0.03, "r²SCAN": 0.01}, "Marcus's_barrier_eV": {"HSE06": 0.03, "DD-r²SCAN": 0.11, "HISS": 0.16, "r²SCAN": 0.01}, "emitted_light_eV": {"HSE06": 0.24, "DD-r²SCAN": 0.46, "HISS": 0.56, "r²SCAN": 0.14}, "absorbed_light_that_frees_the_carrier_eV": {"HSE06": 1.12, "DD-r²SCAN": 1.39, "HISS": 1.51, "r²SCAN": 1.0}, "doubts_on_the_cross_section": "The coupling is that of one of several orbitals of nearly the same energy, so the carrier's own may differ.", "direct_multiphonon_cross_section_at_300_K_cm²": {"HSE06": 7.9e-18, "DD-r²SCAN": 3.2e-18, "HISS": 1.6e-18, "r²SCAN": 1.3e-17}, "its_range_among_the_hybrids_in_decades": 0.7, "in_HSE06": {"coupling_eV_per_u½Å": 0.11, "coupling_taken_at": "Ni_B(-2)", "Sommerfeld_factor_at_300_K": 0.002, "coefficient_at_300_K_cm³_per_s": 1.4e-10, "cross_section_cm²": {"150 K": 1.2e-18, "450 K": 1.9e-17}, "its_activation_energy_near_300_K_eV": 0.06}}, "hole_capture": {"reaction": "Ni_B(-2) + h⁺ → Ni_B(-1)", "centre": "attractive", "energy_released_eV": {"HSE06": 5.12, "DD-r²SCAN": 5.76, "HISS": 5.62, "r²SCAN": 4.44}, "barrier_rests_on_an_extended_curve_in": "HSE06, DD-r²SCAN, HISS and r²SCAN", "barrier_on_the_curves_eV": {"HSE06": "over 2.5", "DD-r²SCAN": "over 2.5", "HISS": "over 2.5", "r²SCAN": "over 2.5"}, "Marcus's_barrier_eV": {"HSE06": "over 2.5", "DD-r²SCAN": "over 2.5", "HISS": "over 2.5", "r²SCAN": "over 2.5"}, "emitted_light_eV": {"HSE06": 4.66, "DD-r²SCAN": 5.28, "HISS": 5.14, "r²SCAN": 4.0}, "its_width_at_0_K_eV": {"HSE06": 0.52, "DD-r²SCAN": 0.52, "HISS": 0.54, "r²SCAN": 0.5}, "absorbed_light_that_frees_the_carrier_eV": {"HSE06": 5.55, "DD-r²SCAN": 6.22, "HISS": 6.09, "r²SCAN": 4.85}, "doubts_on_the_cross_section": "In HSE06 the capture releases over three times its relaxation energy, where one vibration gives far too little, and other routes usually take over. The coupling is that of one of several orbitals of nearly the same energy, so the carrier's own may differ. An attractive centre often captures much faster through its hydrogen-like states.", "direct_multiphonon_cross_section_at_300_K_cm²": {"HSE06": "under 1e-24", "DD-r²SCAN": "under 1e-24", "HISS": "under 1e-24", "r²SCAN": "under 1e-24"}, "in_HSE06": {"coupling_eV_per_u½Å": 0.029, "coupling_taken_at": "Ni_B(-1)", "Sommerfeld_factor_at_300_K": 33.0}}, "agreement_between_methods": {"the_level_lies": {"in the gap's upper half": "HSE06, DD-r²SCAN, HISS and r²SCAN"}, "the_lower_barrier_on_the_curves_is": {"the electron's": "HSE06, DD-r²SCAN, HISS and r²SCAN"}, "the_electron's_capture_is": {"inverted": "HSE06, DD-r²SCAN, HISS and r²SCAN"}, "the_hole's_capture_is": {"inverted": "HSE06, DD-r²SCAN, HISS and r²SCAN"}, "range_of_λ_among_the_hybrids_as_percent_of_its_mean": 7}, "atoms_in_HSE06": {"orbital_that_takes_the_carrier": "By Löwdin's projections at x = 0.5 and one k-point, which can make like atoms differ, it has 70% on Ni1 (mostly d), 7% on N4 (mostly p) and 7% on N3 (mostly p), and 1% on the half of the atoms that is furthest from the defect.", "bonds_and_near_distances_that_change_most_Å_from_-1_to_-2": ["B3–N3 1.511 → 1.476", "N4–B5 1.511 → 1.476", "N1–Ni1 1.807 → 1.836", "N6–B2 1.559 → 1.587", "N5–B1 1.559 → 1.587", "N2–B4 1.511 → 1.486"], "columns": "atom | place at x = 0, in Å from the defect's middle | move to x = 1, in Å | moments at x = 0 and 1, in μB | Bader charges likewise", "nearest_atoms": ["Ni1 | 0.00 0.00 0.00 | 0.03 0.04 -0.03 | 1.50 0.85 | 1.03 0.64", "N1 | -1.04 -1.04 1.04 | 0.02 0.01 -0.02 | 0.04 0.01 | -2.20 -2.24", "N2 | 1.08 -0.98 -1.08 | 0.00 -0.03 0.00 | 0.08 0.04 | -2.14 -2.21", "N3 | -0.98 1.08 -1.08 | -0.04 0.01 -0.03 | 0.08 0.02 | -2.14 -2.24", "N4 | 1.08 1.08 0.98 | 0.03 0.01 0.04 | 0.08 0.02 | -2.14 -2.24", "B1 | -1.80 -1.80 0.00 | 0.02 0.03 -0.01 | 0.01 0.00 | 2.24 2.25", "B2 | 0.00 -1.80 1.80 | 0.01 0.03 -0.02 | 0.01 0.00 | 2.24 2.25", "B3 | -1.78 0.07 -1.86 | 0.01 0.00 0.01 | 0.01 0.00 | 2.24 2.25", "B4 | 0.07 -1.78 -1.86 | 0.00 0.01 0.02 | 0.01 0.00 | 2.24 2.24", "B5 | 1.86 0.07 1.78 | -0.01 0.00 -0.01 | 0.01 0.00 | 2.24 2.25", "N5 | -2.71 -2.71 0.87 | 0.00 0.00 0.00 | 0.00 0.00 | -2.24 -2.24", "N6 | -0.87 -2.71 2.72 | 0.00 0.00 0.00 | 0.00 0.00 | -2.24 -2.24"]}, "curves_in_HSE06": {"columns": "x | Q in u½Å | the cell's energy in eV above its own minimum, of Ni_B(-1) | of Ni_B(-2). Brackets mark a point that the curve leaves out, as one charge's electrons are changing their state there or before it, and a dash one that wasn't obtained.", "points": ["-2.93 | -1.88 | 2.600 | –", "-2.15 | -1.38 | 1.400 | (2.689)", "-1.41 | -0.90 | 0.600 | 1.635", "-0.68 | -0.44 | 0.140 | 0.799", "0.00 | 0.00 | 0.000 | 0.284", "0.25 | 0.16 | 0.019 | 0.160", "0.50 | 0.32 | 0.075 | 0.071", "0.75 | 0.48 | 0.170 | 0.018", "1.00 | 0.64 | 0.301 | 0.000", "1.70 | 1.09 | (0.764) | 0.142", "2.44 | 1.56 | – | 0.602", "3.19 | 2.04 | – | 1.401", "3.98 | 2.55 | – | 2.600"]}, "host_crystal": {"primitive_cell_Å": ["1.8049 -1.8049 0.0000", "-1.8049 0.0000 -1.8049", "1.8049 1.8049 0.0000"], "supercell_matrix": [[-3, 0, 3], [-3, 0, -3], [-3, -6, -3]], "nearest_image_Å": 10.8, "means_over_directions_in_r²SCAN": {"optical_permittivity": 4.46, "static_permittivity": 6.93, "mean_longitudinal_optical_phonon_meV": 161}, "masses_of_one_band_and_valley_in_HSE06": {"electron": {"density_of_states": 0.41, "harmonic_mean": 0.37}, "hole": {"density_of_states": 1.0, "harmonic_mean": 0.49}}}, "run_times": ["HSE06 relaxation and search for lower electronic states in our DFT code, 3 runs (216 atoms): 30 to 62 s each on one H100.", "HSE06 in our DFT code: both charges' relaxations, the points of both curves, and the searches for lower electronic states (216 atoms): 295 s on one H100.", "HSE06 relaxation of the perfect supercell, and band edges in the primitive cell, in our DFT code (216 atoms): 10 s on one H100.", "HSE06 electron–phonon couplings with the band edges in our DFT code (216 atoms): 128 s on one H100.", "DD-r²SCAN in our DFT code: both charges' relaxations, the points of both curves, and the searches for lower electronic states (216 atoms): 294 s on one H100.", "DD-r²SCAN relaxation of the perfect supercell, and band edges in the primitive cell, in our DFT code (216 atoms): 12 s on one H100.", "HISS in our DFT code: both charges' relaxations, the points of both curves, and the searches for lower electronic states (216 atoms): 324 s on one H100.", "HISS relaxation of the perfect supercell, and band edges in the primitive cell, in our DFT code (216 atoms): 22 s on one H100.", "r²SCAN in our DFT code: both charges' relaxations, the points of both curves, and the searches for lower electronic states (216 atoms): 1,029 s on 32 vCPUs (AMD EPYC 9755).", "r²SCAN relaxation of the perfect supercell, and band edges in the primitive cell, in our DFT code (216 atoms): 12 s on 32 vCPUs (AMD EPYC 9755)."]}